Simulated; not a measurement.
{"formula": "RbVO(P2O7)", "space_group": "P2_1/c", "property": "point defect", "of": {"defect": "Ti on V's site"}, "method": {"name": "HSE06 supercell at one k-point, with the atoms held where r²SCAN left them after a search in PBEsol, and corrected for its size", "program": "VASP 6.6.1, with our DFT code for the band gap and the permittivities, and pydefect 0.10.1 for the correction"}, "notes": ["Charges from +1 to −1 were calculated, in a supercell of 96 atoms whose images lie 9.4 Å apart. There, at one mean-value k-point, away from Γ, VASP relaxed ten defect structures with PBEsol, and then, with r²SCAN, the best at each charge that the defect held. A relaxation stops, often at its first step in the second functional, once it is predicted to gain under 4 meV more in the first or 8 meV in the second, and that gain is counted. One that runs out of steps may have up to 50 meV left. The size correction (after Kumagai and Oba) uses a static permittivity of 5.5 to 11.6 by axis.", "This Ti has no valence electron left to give once the defect's charge is −1, so at +1 the further holes are on the host's atoms. Only the nearest neighbours are listed, so longer bonds may be left out.", "In such a compound of V, HSE06's gap may be too wide as well as too narrow, and the levels' depths err with it.", "The remaining notes are on the crystal's structure and ground state.", "In our tests on thirteen oxides of pentavalent V, the gap in r²SCAN was from 13% narrower than the measured one to 30% wider, and more often wider."], "caution": "Some of these results are doubtful; see the notes after them.", "values": {"host_band_gap_eV": 3.49, "stable_charges": [1, 0, -1], "transition_levels": [{"charges": "+1/0", "above_valence_band_eV": 1.18, "below_conduction_band_eV": 2.31}, {"charges": "0/-1", "above_valence_band_eV": 1.59, "below_conduction_band_eV": 1.9}]}, "structure": {"cell": {"a": 4.694, "b": 9.078, "c": 16.617, "beta": 91.62}, "sites": [["Rb", "4e", 0.1487, 0.1654, 0.4187], ["V", "4e", 0.1033, 0.0851, 0.1656], ["P", "4e", 0.3515, 0.0879, 0.7416], ["P", "4e", 0.4077, 0.7043, 0.9002], ["O", "4e", 0.0356, 0.0229, 0.8981], ["O", "4e", 0.0958, -0.0185, 0.7415], ["O", "4e", 0.1615, 0.739, 0.3459], ["O", "4e", 0.2846, 0.253, 0.2554], ["O", "4e", 0.3501, 0.1825, 0.0922], ["O", "4e", 0.3201, 0.6427, 0.9781], ["O", "4e", 0.4141, 0.5335, 0.7003], ["O", "4e", 0.4647, 0.0686, 0.6516]], "relaxed_in": "r²SCAN", "starting_structure": "a measured one from the Crystallography Open Database"}, "ground_state": {"method": "r²SCAN", "program": "our DFT code", "energy_above_hull_meV_per_atom": 0, "magnetic_order": "none"}, "notes_on_the_results": {"notes": ["VASP then ran HSE06 on three of the defect's structures and on the perfect cell, with the atoms held. Those are the states that were stable in r²SCAN or might become so, with any other spin that lay lowest in PBEsol but that neither of the two could hold, and the hybrid hasn't tested any other charge. The valence-band top is the perfect cell's highest level, moved by r²SCAN's step from its k-point to the true top, and the gap of 3.5 eV is HSE06's by our DFT code.", "As the Fermi level rises through the gap, the defect's charge goes from +1 to 0, then −1. (+1/0) lies 1.18 eV above the valence-band top and 2.31 eV below the conduction-band bottom. (0/−1) lies 1.59 eV above the valence-band top and 1.90 eV below the conduction-band bottom.", "Counting from the valence-band top, the study from r²SCAN's energies, in the same gap, has (+1/0) at 1.05 eV; (0/−1) at 1.62 eV.", "At a charge of −1, it has 4 O at 1.66 to 2.03 Å, where V had 4 O at 1.57 to 1.92 Å. At a charge of 0, with one unpaired electron and 80% of the atoms' spin on one O, it has 6 O at 1.85 to 2.08 Å, where V had 6 O at 1.57 to 2.28 Å. At a charge of +1, it has 6 O at 1.85 to 2.07 Å, where V had 5 O at 1.57 to 1.92 Å, and lies 0.4 Å off the site, and one O atom has moved 1.0 Å off its site, and two O have formed a bond of 1.49 Å.", "At a charge of −1, HSE06 leaves a force of 1.1 eV/Å, net of any in the perfect cell, on an atom, so that state might gain up to some tenths of an eV by relaxing.", "At a charge of −1 at least one starting structure didn't settle, or rearranged the whole cell, and is left out. Where Ti has a partly filled d or f shell, its levels are less sure, since its structures and spins come from semilocal functionals, and a hybrid too can misplace such a shell.", "The remaining notes are on the crystal's structure and ground state.", "Learned potentials relaxed some other structures of this formula and put them higher, and DFT didn't calculate them, so one may still be lower."], "on_the_method": {"known_error": "Only two deep acceptors' levels were checked, which were 0.06 and 0.13 eV deeper than measured."}}, "run_times": {"this_property": ["Our DFT code, r²SCAN single point (48 atoms, 16 k-points): 8 s on 16 vCPUs (AMD EPYC).", "Our DFT code, HSE06 single point (48 atoms, 20 k-points): 4.3 min on 32 vCPUs (Intel Xeon).", "Our DFT code, r²SCAN single point with band energies (48 atoms, 30 k-points, bands at 4 k-points): 14 s on 16 vCPUs (AMD EPYC).", "Our DFT code, r²SCAN DFPT Γ-point phonons, permittivity and Born charges with their ground state (48 atoms, 30 k-points, further k-points of its own for the field's response): 4.4 min on 16 vCPUs (AMD EPYC).", "pydefect, finite-size charge corrections, 10 runs: 2 to 4 s each on 4 vCPUs (AMD EPYC), summing to 28 s.", "Its runs, timed or not, include those on the perfect crystal, and the semilocal search for the defect's structures."]}}